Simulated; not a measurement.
{"series": "Decomposition of MI4 in the gas", "what_changes": "the metal M", "about": "These values are gathered from the members' own records, and the series may have further members that aren't given here. A pair of members is compared in the methods that have both. The methods disagree on it if two put it in opposite orders, each by more than any stated margin, and it's otherwise too close to tell if one is within that margin. Signs are counted likewise. A percentage is null where the mean size is within the margin. Agreement between methods doesn't show that they're right.", "quantities": [{"quantity": "log10 of the forward rate per second of the first step of decomposition, or of a ceiling on it, at 300 °C", "methods_and_checks": ["Single points in Gaussian bases in the DFT code, on PBE0-D3(BJ) structures, for the single steps that a search with the learned potential OrbMol-v2 found likeliest. Saddles have transition-state theory's rates, and bonds that break without one a ceiling, from rejoining at every collision. The rates are for 10 Pa of the vapour in 100 Pa of N2, and are forward ones alone, so less is lost where the products rejoin. Surfaces, chains and routes of several steps aren't counted, and can be far faster. Against 5 measured rates of silanes' and aluminium alkyls' eliminations at high pressure, the rates were off by a mean factor of 18.1 in ωB97M-V, 19.8 in PBE0-D3(BJ) and 86.0 in r²SCAN-D4. As free-energy barriers, in ωB97M-V, 8 differences between them of over 0.2 eV (0.68 on average) were 29% off, and 100% had the right sign. So ωB97M-V missed our pass mark (tenfold, with differences under 50% off and 85% right in sign). No transition metal's rate was checked, nor the slowing at low pressure."], "members": [{"member": "TiI4", "note": "In ωB97M-V at 300 °C the fastest is TiI4 → TiI3 + I, which has only a ceiling. Each channel is weighted by the share of the formula units that are in its reactant. Its own record has doubts.", "ωB97M-V": -2.7, "PBE0-D3(BJ)": -5.7, "r²SCAN-D4": -7.9, "ωB97M(2)": -8.3, "CCSD(T)": -7.2}, {"member": "ZrI4", "note": "In ωB97M-V at 300 °C the fastest is ZrI4 → ZrI3 + I, which has only a ceiling. Each channel is weighted by the share of the formula units that are in its reactant.", "ωB97M-V": -11.6, "PBE0-D3(BJ)": -13.4, "r²SCAN-D4": -13.5, "ωB97M(2)": -13.7, "CCSD(T)": -13.6}, {"member": "NbI4", "note": "In ωB97M-V at 300 °C the fastest is NbI4 → NbI3 + I, which has only a ceiling. It's for single molecules, with no oligomer counted. Its own record has doubts.", "ωB97M-V": -6.9, "PBE0-D3(BJ)": -9.0, "r²SCAN-D4": -9.4, "ωB97M(2)": -9.5, "CCSD(T)": -9.0}, {"member": "MoI4", "note": "In ωB97M-V at 300 °C the fastest is MoI4 → MoI3 + I, which has only a ceiling. Each channel is weighted by the share of the formula units that are in its reactant. Its own record has doubts.", "ωB97M-V": -2.7, "PBE0-D3(BJ)": -5.0, "r²SCAN-D4": -6.2, "ωB97M(2)": -5.9, "CCSD(T)": -4.8}, {"member": "HfI4", "note": "In ωB97M-V at 300 °C the fastest is HfI4 → HfI3 + I, which has only a ceiling. Each channel is weighted by the share of the formula units that are in its reactant.", "ωB97M-V": -14.1, "PBE0-D3(BJ)": -15.4, "r²SCAN-D4": -15.2, "ωB97M(2)": -16.1, "CCSD(T)": -15.9}, {"member": "TaI4", "note": "In ωB97M-V at 300 °C the fastest is TaI4 → TaI3 + I, which has only a ceiling. It's for single molecules, with no oligomer counted.", "ωB97M-V": -9.5, "PBE0-D3(BJ)": -11.2, "r²SCAN-D4": -11.2, "ωB97M(2)": -11.8, "CCSD(T)": -11.3}], "agreement": {"margin": 0.5, "all methods": {"on_each_member's_sign": {"agree": 6, "disagree": 0}, "on_each_pair's_order": {"agree": 14, "disagree": 0, "too_close_to_tell": 1}}, "PBE0-D3(BJ) against ωB97M-V": {"on_each_member's_sign": {"agree": 6, "disagree": 0}, "on_each_pair's_order": {"agree": 14, "disagree": 0, "too_close_to_tell": 1}, "mean_difference": -2.03, "mean_absolute_difference_as_percent_of_the_mean_size": 25.7, "mean_absolute_difference_in_changes_between_members_as_percent_of_their_mean_size": 12.3}, "r²SCAN-D4 against ωB97M-V": {"on_each_member's_sign": {"agree": 6, "disagree": 0}, "on_each_pair's_order": {"agree": 14, "disagree": 0, "too_close_to_tell": 1}, "mean_difference": -2.65, "mean_absolute_difference_as_percent_of_the_mean_size": 33.5, "mean_absolute_difference_in_changes_between_members_as_percent_of_their_mean_size": 30.7}, "ωB97M(2) against ωB97M-V": {"on_each_member's_sign": {"agree": 6, "disagree": 0}, "on_each_pair's_order": {"agree": 14, "disagree": 0, "too_close_to_tell": 1}, "mean_difference": -2.97, "mean_absolute_difference_as_percent_of_the_mean_size": 37.5, "mean_absolute_difference_in_changes_between_members_as_percent_of_their_mean_size": 25.0}, "CCSD(T) against ωB97M-V": {"on_each_member's_sign": {"agree": 6, "disagree": 0}, "on_each_pair's_order": {"agree": 14, "disagree": 0, "too_close_to_tell": 1}, "mean_difference": -2.38, "mean_absolute_difference_as_percent_of_the_mean_size": 30.1, "mean_absolute_difference_in_changes_between_members_as_percent_of_their_mean_size": 16.8}}}]}